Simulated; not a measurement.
{"formula": "C3H2AgN3O2", "space_group": "P2_1/c", "property": "electric field gradients and quadrupole couplings", "method": {"name": "r²SCAN+rVV10", "program": "dft", "known_error": "In our tests on 74 crystals, 83 quadrupole couplings of various elements lay typically 10% from the measured ones, and within 25% four times in five, though small ones can be far off."}, "notes": ["The gradients are for atoms at rest. Vzz is the tensor's principal value of largest size. A coupling is the size of eQVzz/h, for the isotope's tabulated quadrupole moment Q (Stone, IAEA, INDC(NDS)-0833, 2021). A site's number counts its element's sites in the structure's order.", "Our tests had no ²H, and no ¹⁴N in a molecule. Where water or a CH₃, NH₃ or NH₄ group turns, a measured coupling is an average, and can be far smaller.", "The remaining notes are on the crystal's structure and ground state.", "r²SCAN+rVV10 puts Cu's and Ag's filled d levels too high, so such a compound's gap is typically 0.6 to 1.1 eV too narrow, and can close."], "caution": "Some of these results are doubtful; see the notes after them.", "values": {"sites": {"Ag": {"Vzz_1e21_V_per_m2": 7.6, "asymmetry": 0.68}, "C1": {"Vzz_1e21_V_per_m2": 3.08, "asymmetry": 0.21}, "C2": {"Vzz_1e21_V_per_m2": 1.67, "asymmetry": 0.21}, "C3": {"Vzz_1e21_V_per_m2": -3.34, "asymmetry": 0.03}, "O1": {"Vzz_1e21_V_per_m2": -12.1, "asymmetry": 0.82, "isotope": "17O", "quadrupole_coupling_size_MHz": 7.5, "highest_NQR_line_MHz": 2.04}, "O2": {"Vzz_1e21_V_per_m2": 19.6, "asymmetry": 0.97, "isotope": "17O", "quadrupole_coupling_size_MHz": 12.1, "highest_NQR_line_MHz": 3.22}, "N1": {"Vzz_1e21_V_per_m2": -10.1, "asymmetry": 0.04, "Vzz_axis": "at 72° to its shortest bond (to O)", "isotope": "14N", "quadrupole_coupling_size_MHz": 4.98, "highest_NQR_line_MHz": 3.79}, "N2": {"Vzz_1e21_V_per_m2": -5.87, "asymmetry": 0.38, "Vzz_axis": "along c", "isotope": "14N", "quadrupole_coupling_size_MHz": 2.9, "highest_NQR_line_MHz": 2.45}, "N3": {"Vzz_1e21_V_per_m2": -7.95, "asymmetry": 0.2, "Vzz_axis": "towards a neighbouring C", "isotope": "14N", "quadrupole_coupling_size_MHz": 3.93, "highest_NQR_line_MHz": 3.14}, "H1": {"Vzz_1e21_V_per_m2": 3.25, "asymmetry": 0.16, "isotope": "2H", "quadrupole_coupling_size_MHz": 0.225, "highest_NQR_line_MHz": 0.177}, "H2": {"Vzz_1e21_V_per_m2": 3.2, "asymmetry": 0.17, "isotope": "2H", "quadrupole_coupling_size_MHz": 0.221, "highest_NQR_line_MHz": 0.175}}}, "structure": {"cell": {"a": 11.716, "b": 6.767, "c": 6.141, "beta": 95.77}, "sites": [["Ag", "4e", 0.0307, 0.2347, 0.401], ["C", "4e", 0.2172, 0.5677, 0.6811], ["C", "4e", 0.2402, 0.7172, 0.1876], ["C", "4e", 0.3521, 0.6375, 0.2141], ["O", "4e", 0.1155, 0.5085, 0.6539], ["O", "4e", 0.1661, 0.0889, 0.6735], ["N", "4e", 0.1497, 0.5997, 0.1676], ["N", "4e", 0.3054, 0.0557, 0.2049], ["N", "4e", 0.4423, 0.5659, 0.2356], ["H", "4e", 0.2875, 0.203, 0.1998], ["H", "4e", 0.3892, 0.0135, 0.2257]], "relaxed_in": "r²SCAN+rVV10", "starting_structure": "a measured one from the Crystallography Open Database"}, "ground_state": {"method": "r²SCAN+rVV10", "program": "dft", "energy_above_hull_meV_per_atom": 408, "magnetic_order": "none"}, "notes_on_the_results": {"notes": ["By Löwdin's projections, N1's p orbital along the axis of Vzz holds 1.50 electrons, and the two across it 1.04 each on average; N2's p orbital along the axis of Vzz holds 1.60 electrons, and the two across it 1.30 each on average; N3's p orbital along the axis of Vzz holds 1.48 electrons, and the two across it 1.10 each on average. These counts move charge from anions to cations, so they compare only between sites with like neighbours, and to about 0.03 electron. In our tests such counts followed large changes of a gradient, but not always those of about 10%.", "Where the asymmetry is near 1, Vzz's sign and axis say little."]}, "run_times": {"this_property": ["r²SCAN+rVV10 single point with electric field gradients (44 atoms, 90 k-points): 18 s on 16 vCPUs (AMD EPYC).", "r²SCAN+rVV10 single point (44 atoms, 90 k-points): 33 s on 16 vCPUs (AMD EPYC).", "Together these used 14 vCPU-minutes."]}}